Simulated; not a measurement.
{"material": "amorphous SiO₂/largely crystalline HfO₂ with an oxide layer of 75% Sn and 25% Al", "family": "dipole layers between amorphous silica and largely crystalline hafnia", "design": {"dopant": "Sn", "codopant": "Al", "share": 25}, "added_cations_1e14_per_cm2": {"Al": 1.81, "Sn": 5.44}, "method": "Learned potentials made this structure. NEP89 quenched the two films, and PET-MAD relaxed them, and then, with every mass set to 25 u, melted the middle of the stack at 5000 K, held it at 3200 K for 4.5 ps, cooled it to 1400 K in 9 ps and then to 100 K, and relaxed it. r²SCAN at 500 eV (PAW, Γ point, dipole correction) then relaxed it for up to 12 steps, towards 0.12 eV/Å. Atoms tagged 0 stayed where the potentials put them, and those tagged 2 moved as one body. The undoped stacks' and crystalline oxides' values were calculated beforehand in the DFT code, with the same PAW files. A threshold shift is the vacuum step of a blank, which is the same stack with a layer of HfO₂, less this stack's.", "check_against_measurements": "This method missed its check: for six elements, differences between mean shifts were 0.32 V off, where 0.25 was allowed and predicting no change gives 0.44. That supports a large change's direction, and not its size. The other quantities are unchecked. Measured with Al alone, in other stacks: +40 mV for each 10¹⁴/cm² (Suarez-Segovia et al., IEEE Electron Device Letters), and +0.12 V for 0.56 nm of its oxide (Zheng et al., IEEE Transactions on Electron Devices, 2022). No measured shift was compared for Sn.", "limits": "There is no silicon channel, gate metal or fixed charge, and the layer was put at the interface by hand. The potentials have no explicit long-range electrostatics. PET-MAD's energies favour large dipoles more than r²SCAN's do, so it probably exaggerates differences between layers. The slab's free faces can set its gap. The melt's height is fixed by an assumed volume for each oxide, which the added thickness mostly repeats.", "note": "This is one small glass. Its step scatters from glass to glass by 0.6 to 1.2 V, depending on the layer, so only the mean of many is a prediction. A state's shares are as the DFT code divides it among the atoms, and another division would give other shares.", "zero_of_the_shifts": "The blank only adds HfO₂ to HfO₂, which should shift nothing, yet its vacuum step lies 0.26 ± 0.05 V from that of the stack with no layer, for an unknown cause. So the zero of these shifts is unsure by about that much, and those from the blank were mostly more negative than the measured ones.", "threshold_shift_of_all_cells_V": {"mean": 0.015, "standard_error": 0.067, "cells": 117, "mean_from_the_stack_with_no_layer": 0.282}, "left_out_of_the_mean_because": "the gap was under 0.2 eV", "r2SCAN": {"vacuum_step_hafnia_less_silica_eV": -1.187, "slab_gap_eV": 0.01, "highest_filled_state_shares": {"Si": 0.0, "O": 0.94, "Hf": 0.05, "Sn": 0.01, "Al": 0.0}, "lowest_empty_state_shares": {"Si": 0.02, "O": 0.54, "Hf": 0.0, "Sn": 0.44, "Al": 0.0}, "threshold_shift_V": -0.232, "largest_force_left_eV_per_angstrom": 0.08, "dopants": {"Al": {"effective_coordination_number": 4.57, "oxygen_bond_angstrom": 1.854, "share_of_its_oxygens_on_Si": 0.11, "share_of_its_oxygens_on_Hf": 0.78}, "Sn": {"effective_coordination_number": 4.68, "oxygen_bond_angstrom": 2.037, "share_of_its_oxygens_on_Si": 0.43, "share_of_its_oxygens_on_Hf": 0.48}}, "Si_O_Si_bridges": 42, "oxygens_on_one_Si": 12, "O_O_bonds": 0}, "structure_from_the_learned_potentials": {"cell_angstrom": [10.5, 10.5, 29.0], "elements": "Si O O Si Si Si Si O O Si Si O Si O O O O O O Si O O Si O O O O Si O Si O Si O O O O O O Si O O O Si O Si O Si Si O Si O Si Si O O Si O O O O O O O Si O Si O O O O O O O O O Hf Hf Hf O O O Hf O Hf O Hf O Hf Hf Hf O O O Hf O O Hf Hf O O Hf Hf O O O Hf O O Hf O O Hf O O O O O Hf Hf O O Hf O O Hf O O Hf Hf O O O O O O O O O O O Hf O O O O O O O Sn Sn Al O O O O Sn Al O O Sn Sn O O O Sn O O", "tags": "00011000001101010111011001100101111101110100111110001101111001001010101012121222221222212211211211212121112211121121212211221222211121121121112211111111111111111111111", "positions_angstrom": [[0.76, 0.581, 5.783], [4.452, 4.374, 7.949], [8.65, 3.185, 6.672], [4.122, 3.56, 11.933], [9.46, 3.407, 10.168], [4.683, 7.5, 6.483], [5.706, 1.906, 5.876], [0.191, 9.733, 6.49], [2.17, 0.05, 5.131], [8.631, 1.666, 6.083], [7.461, 7.2, 10.577], [1.639, 8.256, 9.53], [9.533, 9.768, 7.633], [5.731, 3.668, 11.958], [4.379, 6.017, 5.87], [0.761, 4.938, 16.598], [1.183, 1.844, 6.709], [1.827, 0.722, 10.533], [9.034, 7.455, 10.466], [8.724, 1.121, 13.915], [5.341, 3.475, 5.611], [5.526, 9.942, 9.15], [4.245, 4.675, 14.583], [3.704, 10.429, 7.386], [3.813, 7.754, 7.839], [4.18, 7.774, 10.285], [9.413, 1.96, 12.725], [9.352, 4.511, 7.276], [2.787, 3.875, 5.972], [2.316, 4.637, 17.084], [4.206, 8.718, 5.492], [7.169, 4.333, 11.763], [10.298, 10.059, 9.006], [8.149, 4.187, 13.083], [6.745, 8.6, 14.12], [4.236, 10.106, 11.389], [7.197, 1.58, 5.333], [6.554, 8.486, 11.056], [3.202, 4.414, 9.021], [7.058, 5.924, 11.501], [8.646, 0.603, 7.326], [3.637, 4.105, 10.514], [1.56, 3.396, 6.92], [2.054, 3.38, 8.465], [2.99, 7.439, 9.214], [3.588, 2.034, 12.088], [9.669, 3.564, 12.894], [3.375, 0.923, 10.939], [0.186, 3.87, 14.097], [7.62, 7.162, 7.631], [9.89, 1.242, 5.09], [4.726, 0.668, 8.416], [5.139, 9.061, 10.489], [1.643, 6.769, 11.81], [8.622, 8.436, 7.628], [0.234, 0.46, 10.29], [7.003, 6.809, 9.068], [4.048, 1.523, 9.579], [6.23, 5.295, 16.512], [9.582, 4.357, 8.872], [0.354, 4.46, 6.641], [8.264, 9.7, 16.074], [4.675, 0.869, 5.156], [4.265, 4.461, 6.325], [9.994, 1.888, 9.998], [3.661, 10.243, 5.761], [10.252, 4.064, 11.453], [8.454, 5.859, 7.047], [2.567, 5.884, 9.06], [5.608, 1.663, 7.493], [5.507, 3.678, 14.658], [6.298, 7.531, 6.744], [9.951, 2.946, 18.085], [6.548, 1.555, 23.908], [9.768, 10.413, 14.287], [5.11, 1.554, 22.382], [7.02, 3.434, 15.924], [10.365, 5.049, 22.378], [6.222, 10.302, 22.095], [8.992, 5.048, 23.846], [3.696, 6.809, 21.902], [10.36, 1.553, 22.379], [7.607, 5.033, 19.96], [5.107, 8.555, 22.387], [3.694, 10.307, 21.899], [7.695, 10.302, 23.48], [8.954, 3.293, 21.894], [3.43, 6.576, 19.711], [7.698, 6.801, 23.48], [7.698, 3.298, 23.478], [7.215, 10.401, 18.345], [9.983, 10.133, 18.168], [3.736, 8.559, 23.86], [0.896, 1.496, 18.518], [7.66, 8.431, 19.823], [8.948, 6.803, 21.895], [5.999, 8.754, 18.635], [8.663, 10.307, 19.759], [1.296, 8.554, 23.907], [10.058, 5.018, 20.261], [2.445, 6.803, 23.484], [8.807, 3.367, 19.715], [6.231, 3.302, 22.086], [10.155, 1.477, 20.189], [10.044, 7.6, 13.053], [6.051, 1.603, 18.588], [0.981, 3.301, 22.087], [6.553, 5.049, 23.907], [3.381, 10.245, 19.783], [4.713, 10.4, 18.321], [8.232, 6.828, 15.196], [2.447, 3.301, 23.481], [5.684, 8.661, 16.495], [2.374, 4.987, 20.203], [0.974, 6.803, 22.094], [4.831, 8.708, 20.29], [0.972, 10.304, 22.093], [9.044, 6.764, 19.758], [2.443, 10.304, 23.484], [8.988, 8.553, 23.85], [7.617, 1.677, 19.979], [9.662, 6.424, 16.662], [3.738, 1.554, 23.856], [3.703, 3.3, 21.898], [6.161, 5.066, 18.585], [6.223, 6.804, 22.096], [1.301, 5.051, 23.907], [10.359, 8.554, 22.38], [5.114, 5.051, 22.383], [2.173, 3.235, 17.96], [0.461, 1.263, 16.372], [10.154, 8.675, 20.3], [8.944, 10.304, 21.893], [4.897, 5.03, 20.273], [6.111, 1.488, 16.371], [6.548, 8.552, 23.91], [4.86, 1.558, 20.275], [2.95, 5.882, 17.836], [1.295, 1.557, 23.908], [8.147, 6.467, 17.951], [3.422, 3.363, 19.803], [3.139, 4.331, 15.717], [3.742, 5.052, 23.852], [8.988, 1.548, 23.853], [8.782, 4.539, 16.063], [1.857, 10.176, 18.373], [7.204, 0.639, 13.717], [10.34, 8.332, 15.877], [0.309, 8.042, 11.082], [6.215, 7.015, 15.41], [0.81, 8.757, 18.898], [5.253, 6.877, 18.525], [7.882, 3.484, 10.569], [7.311, 3.277, 17.986], [3.485, 4.414, 13.146], [8.864, 8.539, 14.329], [9.99, 10.149, 16.315], [2.344, 8.29, 19.758], [8.606, 2.155, 15.205], [10.243, 3.177, 16.032], [6.496, 10.264, 15.431], [4.88, 3.388, 18.356], [2.362, 1.596, 19.937], [4.639, 6.264, 14.511], [1.249, 6.426, 13.71], [10.332, 9.949, 11.487], [0.073, 7.207, 18.331]]}, "structure_after_r2SCAN": {"cell_angstrom": [10.5, 10.5, 29.0], "elements": "Si O O Si Si Si Si O O Si Si O Si O O O O O O Si O O Si O O O O Si O Si O Si O O O O O O Si O O O Si O Si O Si Si O Si O Si Si O O Si O O O O O O O Si O Si O O O O O O O O O Hf Hf Hf O O O Hf O Hf O Hf O Hf Hf Hf O O O Hf O O Hf Hf O O Hf Hf O O O Hf O O Hf O O Hf O O O O O Hf Hf O O Hf O O Hf O O Hf Hf O O O O O O O O O O O Hf O O O O O O O Sn Sn Al O O O O Sn Al O O Sn Sn O O O Sn O O", "tags": "00011000001101010111011001100101111101110100111110001101111001001010101012121222221222212211211211212121112211121121212211221222211121121121112211111111111111111111111", "positions_angstrom": [[0.76, 0.581, 5.783], [4.452, 4.374, 7.949], [8.65, 3.185, 6.672], [4.13, 3.581, 12.001], [9.44, 3.41, 10.165], [4.683, 7.5, 6.483], [5.706, 1.906, 5.876], [0.191, 9.733, 6.49], [2.17, 0.05, 5.131], [8.631, 1.666, 6.083], [7.43, 7.202, 10.645], [1.632, 8.207, 9.6], [9.533, 9.768, 7.633], [5.741, 3.613, 12.032], [4.379, 6.017, 5.87], [1.002, 4.986, 16.738], [1.183, 1.844, 6.709], [1.811, 0.738, 10.533], [9.02, 7.416, 10.716], [8.989, 1.218, 14.207], [5.341, 3.475, 5.611], [5.513, 9.941, 9.162], [4.464, 4.717, 14.742], [3.704, 10.429, 7.386], [3.813, 7.754, 7.839], [4.168, 7.78, 10.302], [9.693, 2.099, 13.043], [9.352, 4.511, 7.276], [2.787, 3.875, 5.972], [2.563, 4.705, 17.332], [4.206, 8.718, 5.492], [7.15, 4.326, 11.788], [10.277, 10.046, 9.034], [8.162, 4.225, 13.091], [6.992, 8.678, 14.399], [4.202, 10.127, 11.385], [7.197, 1.58, 5.333], [6.522, 8.492, 11.1], [3.215, 4.397, 9.042], [6.97, 5.905, 11.512], [8.646, 0.603, 7.326], [3.642, 4.146, 10.576], [1.56, 3.396, 6.92], [2.054, 3.38, 8.465], [3.005, 7.421, 9.214], [3.534, 2.07, 12.104], [9.704, 3.716, 12.909], [3.357, 0.956, 10.938], [0.215, 4.373, 14.012], [7.62, 7.162, 7.631], [9.89, 1.242, 5.09], [4.726, 0.668, 8.416], [5.12, 9.076, 10.501], [1.611, 6.642, 11.799], [8.622, 8.436, 7.628], [0.224, 0.456, 10.308], [7.076, 6.84, 9.106], [4.043, 1.538, 9.578], [6.422, 5.346, 16.786], [9.582, 4.357, 8.872], [0.354, 4.46, 6.641], [8.513, 9.8, 16.361], [4.675, 0.869, 5.156], [4.265, 4.461, 6.325], [9.952, 1.876, 10.081], [3.661, 10.243, 5.761], [10.243, 4.097, 11.427], [8.454, 5.859, 7.047], [2.578, 5.872, 9.075], [5.608, 1.663, 7.493], [5.725, 3.722, 14.858], [6.298, 7.531, 6.744], [10.185, 3.032, 18.467], [6.771, 1.608, 24.241], [10.022, 10.486, 14.536], [5.333, 1.607, 22.715], [7.18, 3.489, 16.21], [10.589, 5.102, 22.711], [6.446, 10.356, 22.428], [9.216, 5.101, 24.179], [3.92, 6.862, 22.236], [10.583, 1.607, 22.712], [7.808, 5.081, 20.33], [5.331, 8.608, 22.721], [3.918, 10.36, 22.232], [7.919, 10.356, 23.813], [9.178, 3.347, 22.228], [3.682, 6.672, 20.026], [7.921, 6.855, 23.813], [7.922, 3.352, 23.811], [7.444, 10.446, 18.664], [10.205, 10.181, 18.479], [3.96, 8.612, 24.193], [1.123, 1.542, 18.875], [7.873, 8.471, 20.131], [9.171, 6.857, 22.228], [6.219, 8.799, 18.949], [8.885, 10.361, 20.098], [1.519, 8.607, 24.24], [10.281, 5.081, 20.559], [2.669, 6.857, 23.817], [8.992, 3.411, 20.084], [6.454, 3.355, 22.42], [10.367, 1.506, 20.51], [10.209, 7.617, 13.281], [6.281, 1.643, 18.912], [1.205, 3.355, 22.42], [6.777, 5.103, 24.241], [3.612, 10.299, 20.121], [4.934, 10.444, 18.643], [8.449, 6.904, 15.504], [2.67, 3.355, 23.814], [5.954, 8.7, 16.793], [2.611, 5.052, 20.531], [1.198, 6.857, 22.427], [5.038, 8.733, 20.595], [1.196, 10.358, 22.426], [9.253, 6.847, 20.099], [2.666, 10.358, 23.817], [9.212, 8.607, 24.183], [7.821, 1.729, 20.306], [9.833, 6.486, 16.99], [3.962, 1.607, 24.189], [3.927, 3.353, 22.232], [6.399, 5.116, 18.892], [6.446, 6.858, 22.429], [1.525, 5.104, 24.24], [10.583, 8.608, 22.713], [5.338, 5.104, 22.716], [2.401, 3.321, 18.222], [0.664, 1.34, 16.702], [10.367, 8.731, 20.614], [9.168, 10.358, 22.226], [5.105, 5.083, 20.58], [6.348, 1.552, 16.674], [6.772, 8.606, 24.243], [5.071, 1.62, 20.581], [3.104, 5.961, 18.145], [1.519, 1.61, 24.242], [8.346, 6.46, 18.289], [3.678, 3.398, 20.116], [3.38, 4.464, 15.935], [3.965, 5.106, 24.185], [9.212, 1.602, 24.186], [8.994, 4.6, 16.347], [2.082, 10.232, 18.709], [7.463, 0.754, 14.037], [10.562, 8.382, 16.154], [0.32, 8.052, 11.141], [6.42, 7.065, 15.667], [1.026, 8.811, 19.222], [5.467, 6.919, 18.818], [7.872, 3.482, 10.6], [7.54, 3.344, 18.281], [3.626, 4.424, 13.323], [9.103, 8.616, 14.639], [10.232, 10.2, 16.639], [2.551, 8.34, 20.076], [8.874, 2.271, 15.488], [10.404, 3.225, 16.485], [6.734, 10.331, 15.729], [5.108, 3.441, 18.652], [2.58, 1.669, 20.252], [4.912, 6.293, 14.658], [1.137, 6.156, 13.622], [10.367, 9.944, 11.541], [0.259, 7.277, 18.63]]}, "run_times": ["melt and quench of 2 cells with the learned potential PET-MAD, 64 runs (167 atoms): 3,048 to 6,376 s each on 4 vCPUs (AMD EPYC, Intel Xeon).", "r²SCAN relaxation, 128 runs (167 atoms): 121 to 1,069 s each on 16 vCPUs (AMD EPYC, Intel Xeon).", "HSE06 single point, 2 runs (167 atoms): 649 to 962 s each on 16 vCPUs (Intel Xeon)."]}